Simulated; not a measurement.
{"formula": "HgCd2O3", "space_group": "R-3m", "property": "point defect", "of": {"defect": "O vacancy", "site": ["O", "3b", 0, 0, 0.5]}, "method": {"name": "HSE06 supercell at one k-point, with the atoms held where r²SCAN left them after a search in PBEsol, and corrected for its size", "program": "VASP 6.6.1, with our DFT code for the band gap and the permittivities, and pydefect 0.10.1 for the correction", "known_error": "Seven anion vacancies' levels were 0.5 eV from measured ones on average."}, "notes": ["A shallow level's depth isn't the hybrid's own, since the model takes its mass and permittivity from the study in r²SCAN.", "The remaining notes are on the crystal's structure and ground state.", "The gap of an oxide of Zn, Cd, In or tetravalent Sn in r²SCAN is often half the real one."], "caution": "Some of these results are doubtful; see the notes after them.", "values": {"host_band_gap_eV": 1.31, "stable_charges": [2, 1, 0], "further_charges_may_be_stable": true, "transition_levels": [{"charges": "+2/+1", "above_valence_band_eV": 1.24, "below_conduction_band_eV": 0.07, "kind": "shallow donor"}, {"charges": "+1/0", "above_valence_band_eV": 1.3, "below_conduction_band_eV": 0.02, "kind": "shallow donor"}]}, "structure": {"cell": {"a": 3.42, "c": 26.827}, "sites": [["Hg", "3a", 0, 0, 0], ["Cd", "6c", 0, 0, 0.2161], ["O", "3b", 0, 0, 0.5], ["O", "6c", 0, 0, 0.0736]], "relaxed_in": "r²SCAN", "starting_structure": "a calculated one from the Alexandria database"}, "ground_state": {"method": "r²SCAN", "program": "our DFT code", "energy_above_hull_meV_per_atom": 7, "magnetic_order": "none"}, "notes_on_the_results": {"notes": ["Charges from +2 to 0 were calculated, in a supercell of 54 atoms whose images lie 10.3 Å apart. There, at one mean-value k-point, away from Γ, VASP relaxed six defect structures with PBEsol, and then, with r²SCAN, the best at each charge that the defect held. A relaxation stops, often at its first step in the second functional, once it is predicted to gain under 4 meV more in the first or 8 meV in the second, and that gain is counted. One that runs out of steps may have up to 50 meV left. The size correction (after Kumagai and Oba) uses a static permittivity of 11.8 to 12.6 by axis. Of two sites it is on the one that is lowest at a charge of +2, by 1.09 eV in PBEsol. Its other charges were started only there, and on another site its levels may differ.", "VASP then ran HSE06 on two of the defect's structures and on the perfect cell, with the atoms held. Those are the states that were stable in r²SCAN or might become so, and the hybrid hasn't tested any other charge. The valence-band top is the perfect cell's highest level, moved by r²SCAN's step from its k-point to the true top, and the gap of 1.3 eV is HSE06's by our DFT code. These values leave out spin–orbit coupling, which widens the ground state's gap by 0.03 eV.", "As the Fermi level rises through the gap, the defect's charge goes from +2 to +1, then 0. (+2/+1) is shallow: no deeper state of its electron was found, and a hydrogen-like model with a calculated band mass of 0.2 free-electron masses binds it by roughly 0.074 eV. (+1/0) is shallow: no deeper state of its electron was found, and a hydrogen-like model with a calculated band mass of 0.2 free-electron masses binds it by roughly 0.019 eV. No negative state was found to be stable in the gap.", "Counting from the valence-band top, the study from r²SCAN's energies, in the same gap, has (+2/+1) shallow, about 0.074 eV from the conduction-band bottom by a hydrogen-like model; (+1/0) shallow, about 0.019 eV from the conduction-band bottom by a hydrogen-like model.", "At a charge of +2, its 6 nearest Cd (at first 2.38 Å away) move about 0.15 Å outwards.", "No run was made at a negative charge, since the search stops where PBEsol shows no level of the defect's own for more electrons, so such a state isn't ruled out."]}, "run_times": {"this_property": ["Our DFT code, r²SCAN single point (6 atoms, 98 k-points): 15 s on 4 vCPUs (Intel Xeon).", "Our DFT code, HSE06 single point with band energies, 2 runs (6 atoms, 169 k-points): 24 s (bands at 1 k-point) and 40 s (bands at 3 k-points) on 16 vCPUs (AMD EPYC).", "Our DFT code, r²SCAN single point with band energies (6 atoms, 432 k-points, bands at 4 k-points): 6 s on 4 vCPUs (AMD EPYC).", "Our DFT code, r²SCAN DFPT Γ-point phonons, permittivity and Born charges with their ground state (6 atoms, 512 k-points, 1,352-point k-mesh for the density and further k-points of its own for the field's response): 15 min on 4 vCPUs (Intel Xeon Platinum 8488C).", "pydefect, finite-size charge corrections, 8 runs: 2 to 3 s each on 4 vCPUs, summing to 18 s.", "Its runs, timed or not, include those on the perfect crystal, and the semilocal search for the defect's structures."]}}